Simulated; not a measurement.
{"formula": "SrAl2O4", "space_group": "P6_3", "property": "Seebeck coefficient against doping and temperature", "of": {"carriers": "electrons"}, "method": {"name": "Boltzmann equation at a constant relaxation time, on r²SCAN's bands with spin–orbit coupling", "program": "The DFT code and BoltzTraP2 26.3.1", "known_error": "In our only tests with gaps over 1 eV in r²SCAN, on three oxides and TiCoSb, whose gaps reach 2.2 eV, it fell short of all 14 measured coefficients, typically by a third. Our checks add no k-points between the lines that a note describes, so a value can occasionally be off by several times what they show, above all where many bands cross near an edge, as in a supercell."}, "notes": ["Each mass is that of one parabolic band with as many electrons and the same conductivity or Seebeck coefficient.", "The values without an axis are for grains of all orientations side by side.", "While one sign of carrier conducts, the coefficient depends on how the relaxation time changes with energy, and not on its length. The second set of values has scattering in proportion to the density of states, which in doped crystals missed measurements by more, nearly always falling short, and sometimes had the wrong sign.", "The highest power factor is sought among the dopings of 10¹⁷ to 10²¹ per cm³ that give the coefficient the carriers' own sign, and leave the Fermi level within 0.5 eV of the gap.", "Doping only moves the Fermi level in the static crystal's bands, which is crude at 10²¹ per cm³. Phonon drag and polarons are left out, and whether the crystal can be so doped or so heated isn't calculated.", "The remaining notes are on the crystal's structure and ground state.", "A real form can lie above another if it is made at high pressure or temperature. DFT can also misrank two forms, as r²SCAN puts rutile above anatase, and hcp Co above bcc.", "The gap in r²SCAN is typically 20 to 30% too narrow, by our tests."], "caution": "Some of these results are doubtful; see the notes after them.", "structure": {"cell": {"a": 8.905, "c": 8.401}, "sites": [["Sr", "2a", 0, 0, 0], ["Sr", "2b", "1/3", "2/3", 0.0163], ["Sr", "2b", "1/3", "2/3", 0.478], ["Al", "6c", 0.016, 0.3391, 0.3122], ["Al", "6c", 0.0201, 0.3364, 0.7045], ["O", "6c", 0.0935, 0.5514, 0.2397], ["O", "6c", 0.0948, 0.3677, 0.5079], ["O", "6c", 0.1113, 0.231, 0.2202], ["O", "6c", 0.2081, 0.418, 0.8214]], "relaxed_in": "r²SCAN", "starting_structure": "a calculated one from the Materials Project"}, "values": {"net_doping_per_cm3": [1e+18, 1e+19, 1e+20, 1e+21], "seebeck_coefficient_microvolt_per_K": {"300 K": [-386, -198, -60, null], "600 K": [-476, -282, -111, null], "900 K": [-530, -333, -152, null]}, "seebeck_coefficient_with_scattering_by_density_of_states_microvolt_per_K": {"300 K": [-341, -157, -39, null], "600 K": [-430, -237, -77, null], "900 K": [-481, -285, -110, null]}, "seebeck_coefficient_by_axis_microvolt_per_K": {"a": {"300 K": [-386, -198, -60, null], "600 K": [-477, -282, -111, null], "900 K": [-530, -333, -152, null]}, "c": {"300 K": [-386, -197, -60, null], "600 K": [-476, -281, -112, null], "900 K": [-530, -333, -152, null]}}, "conductivity_over_relaxation_time_1e18_per_ohm_m_s": {"300 K": [0.064, 0.63, 6.1, null], "600 K": [0.062, 0.62, 6.0, null], "900 K": [0.061, 0.61, 5.9, null]}, "conductivity_over_relaxation_time_by_axis_1e18_per_ohm_m_s": {"a": {"300 K": [0.064, 0.63, 6.1, null], "600 K": [0.062, 0.62, 6.0, null], "900 K": [0.061, 0.61, 5.9, null]}, "c": {"300 K": [0.064, 0.64, 6.1, null], "600 K": [0.062, 0.62, 6.0, null], "900 K": [0.061, 0.61, 5.9, null]}}, "fermi_level_above_the_conduction_band_bottom_eV": {"300 K": [-0.05, 0.02, 0.17, null], "600 K": [-0.16, -0.03, 0.16, null], "900 K": [-0.28, -0.1, 0.14, null]}, "conductivity_mass_in_electron_masses": {"300 K": [0.44, 0.44, 0.46, null], "600 K": [0.45, 0.45, 0.47, null], "900 K": [0.46, 0.46, 0.48, null]}, "seebeck_mass_in_electron_masses": {"300 K": [0.43, 0.44, 0.44, null], "600 K": [0.44, 0.44, 0.44, null], "900 K": [0.44, 0.44, 0.45, null]}, "highest_power_factor_over_relaxation_time_1e10_W_per_m_K2_s": {"300 K": 2.8, "600 K": 7.6, "900 K": 14}, "doping_at_that_power_factor_per_cm3": {"300 K": 3e+19, "600 K": 7e+19, "900 K": 1e+20}, "seebeck_coefficient_at_that_power_factor_microvolt_per_K": {"300 K": -132, "600 K": -133, "900 K": -134}, "gap_of_these_bands_eV": 4.8}, "ground_state": {"method": "r²SCAN", "program": "dft", "energy_above_hull_meV_per_atom": 7, "magnetic_order": "none"}, "notes_on_the_results": {"notes": ["The bands have a gap of 4.80 eV, against a gap of 4.80 eV without spin–orbit coupling.", "Within 0.3 eV of their bottom, the conduction bands have minima at Γ (one valley).", "The sums count the calculated bands' states within 1.2 eV of the band edges, with BoltzTraP2's limit on the Fermi function's argument (fd._FD_XMAX) set to 60. For the second set, our script finds the mean squared velocity at each energy in bins of 0.005 meV, on up to eight randomly shifted k-meshes.", "BoltzTraP2 interpolated the bands from 110 k-points that symmetry leaves distinct, and misses further points near the edges by about 1 meV. The crystal's lattice planes lie up to 8.4 Å apart, so each k-point near a band edge was put on a line of 20 across the zone, at right angles to those planes. As a check, the sums were repeated with lines of half as many, and with a Fourier series that is smoother from one line to the next, each time with other random shifts. That changes the given tables of Seebeck coefficients and conductivities by 5% or less, with a coefficient's size taken as at least 86 μV/K and at most 500.", "A null Seebeck coefficient at one doping is where the Fermi level would lie over 0.5 eV beyond the gap, which wasn't calculated.", "The remaining notes are on the crystal's structure and ground state.", "The crystal lies 7 meV per atom above another structure of this formula, a measured one (COD 2002284) in space group P2_1."]}, "run_times": {"this_property": ["r²SCAN+SOC single point with band energies, 3 runs (42 atoms, 3×3×3 k-mesh): from 54 s (bands at 15 k-points) to 6.3 min (bands at 86 k-points) on 16 vCPUs, summing to 8.7 min.", "BoltzTraP2, band interpolation and Boltzmann transport, 3 runs (42 atoms, 56 bands): from 34 s to 35 s (both of those: 110 irreducible k-points) on 4 vCPUs (Intel Xeon), summing to 1.7 min.", "BoltzTraP2, band interpolation and search for valleys (42 atoms, 56 bands, 30 irreducible k-points): 3 s on 4 vCPUs (AMD EPYC).", "Together these used 2.4 vCPU-hours."]}}